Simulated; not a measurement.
{"formula": "BaCaGeS4", "space_group": "P2_1/m", "property": "Raman spectrum", "method": {"name": "harmonic modes at Γ, from force constants by displacements in r²SCAN+rVV10, and Born charges and Raman tensors by perturbation theory in r²SCAN, with Placzek's formula for a powder's areas at 532 nm and 300 K, off resonance", "program": "The DFT code, with our own scripts for the modes, their symmetries and their areas", "known_error": "In our tests on 40 insulators, half of 110 measured Raman lines were met within 1.4%, and nine in ten within 7%; none of those crystals had an imaginary mode at Γ."}, "notes": ["Strongest means of largest area. Widths aren't calculated, and a narrow line may stand taller.", "Only a few kinds of bond are examined in naming a mode's motion, so it may also stretch others.", "The remaining notes are on the crystal's structure and ground state.", "The gap in r²SCAN+rVV10 is typically 20 to 30% too narrow, by our tests."], "caution": "Some of these results are doubtful; see the notes after them.", "values": {"lines_allowed_by_symmetry": 21, "strongest_line_cm-1": null, "strongest_line_percent_of_area": null, "strongest_line_efficiency_1e-9_per_cm_per_sr": null, "total_efficiency_1e-9_per_cm_per_sr": null, "lines": [{"frequency_cm-1": 46, "symmetry": "Bg", "area_percent_of_strongest": null, "kinetic_energy_and_motion": "Ca 38%, Ba 34%, S 28%"}, {"frequency_cm-1": 65, "symmetry": "Ag", "area_percent_of_strongest": null, "kinetic_energy_and_motion": "Ba 80%"}, {"frequency_cm-1": 78, "symmetry": "Bg", "area_percent_of_strongest": null, "kinetic_energy_and_motion": "Ba 41%, Ge 25%, S 20%"}, {"frequency_cm-1": 85, "symmetry": "Ag", "area_percent_of_strongest": null, "kinetic_energy_and_motion": "Ba 82%"}, {"frequency_cm-1": 93, "symmetry": "Bg", "area_percent_of_strongest": null, "kinetic_energy_and_motion": "S 43%, Ge 28%, Ba 24%; shifts GeS₄ groups"}, {"frequency_cm-1": 96, "symmetry": "Ag", "area_percent_of_strongest": null, "kinetic_energy_and_motion": "Ge 40%, S 37%, Ca 18%; shifts GeS₄ groups"}, {"frequency_cm-1": 119, "symmetry": "Bg", "area_percent_of_strongest": null, "kinetic_energy_and_motion": "S 79%, Ca 18%"}, {"frequency_cm-1": 123, "symmetry": "Ag", "area_percent_of_strongest": null, "kinetic_energy_and_motion": "S 64%, Ca 28%"}, {"frequency_cm-1": 132, "symmetry": "Ag", "area_percent_of_strongest": null, "kinetic_energy_and_motion": "Ge 44%, S 34%, Ba 19%; shifts GeS₄ groups"}, {"frequency_cm-1": 150, "symmetry": "Bg", "area_percent_of_strongest": null, "kinetic_energy_and_motion": "S 87%; turns GeS₄ groups"}, {"frequency_cm-1": 168, "symmetry": "Ag", "area_percent_of_strongest": null, "kinetic_energy_and_motion": "Ca 50%, S 45%"}, {"frequency_cm-1": 190, "symmetry": "Ag", "area_percent_of_strongest": null, "kinetic_energy_and_motion": "S 47%, Ca 41%"}, {"frequency_cm-1": 196, "symmetry": "Bg", "area_percent_of_strongest": null, "kinetic_energy_and_motion": "S 92%; bends GeS₄ groups"}, {"frequency_cm-1": 201, "symmetry": "Bg", "area_percent_of_strongest": null, "kinetic_energy_and_motion": "S 84%; bends GeS₄ groups"}, {"frequency_cm-1": 211, "symmetry": "Ag", "area_percent_of_strongest": null, "kinetic_energy_and_motion": "S 61%, Ca 38%"}, {"frequency_cm-1": 246, "symmetry": "Ag", "area_percent_of_strongest": null, "kinetic_energy_and_motion": "S 83%; bends GeS₄ groups"}, {"frequency_cm-1": 257, "symmetry": "Ag", "area_percent_of_strongest": null, "kinetic_energy_and_motion": "S 75%; bends GeS₄ groups"}, {"frequency_cm-1": 385, "symmetry": "Ag", "area_percent_of_strongest": null, "kinetic_energy_and_motion": "S 92%; stretches Ge–S"}, {"frequency_cm-1": 390, "symmetry": "Bg", "area_percent_of_strongest": null, "kinetic_energy_and_motion": "S 66%, Ge 34%; stretches Ge–S antisymmetrically"}, {"frequency_cm-1": 401, "symmetry": "Ag", "area_percent_of_strongest": null, "kinetic_energy_and_motion": "S 76%, Ge 24%; stretches Ge–S antisymmetrically"}, {"frequency_cm-1": 421, "symmetry": "Ag", "area_percent_of_strongest": null, "kinetic_energy_and_motion": "S 66%, Ge 33%; stretches Ge–S antisymmetrically"}], "optical_modes_by_where_symmetry_allows_them": {"Raman": "13Ag + 8Bg", "infrared": "7Au + 11Bu"}, "mean_electronic_permittivity": 4.76}, "structure": {"cell": {"a": 6.6, "b": 6.697, "c": 8.36, "beta": 107.79}, "sites": [["Ba", "2e", 0.2382, 0.25, 0.4342], ["Ca", "2e", 0.27, 0.25, 0.9452], ["Ge", "2e", 0.7217, 0.25, 0.8179], ["S", "2e", 0.9109, 0.25, 0.64], ["S", "2e", 0.9233, 0.25, 0.0789], ["S", "4f", 0.5004, 0.0051, 0.2319]], "relaxed_in": "r²SCAN+rVV10", "starting_structure": "a calculated one, made by putting other elements into a structure from the Materials Project or the Crystallography Open Database and relaxing it with the learned potential PET-OMat"}, "ground_state": {"method": "r²SCAN+rVV10", "program": "dft", "energy_above_hull_meV_per_atom": 11, "magnetic_order": "none"}, "notes_on_the_results": {"notes": ["Its lines under 50 cm⁻¹ aren't counted among the strongest, in the shares or in the efficiencies. They lie close to the laser's own line, and their areas go nearly as the inverse square of an unsure frequency. As calculated, and in percent of the strongest line above 50 cm⁻¹, the area is 27 at 46 cm⁻¹.", "By the unsettled areas, the line of largest area above 50 cm⁻¹, at 385 cm⁻¹ and of symmetry Ag, has an efficiency of 611 × 10⁻⁹ per cm and steradian, and 31% of the area of all the lines above 50 cm⁻¹. Together, they have 1939 × 10⁻⁹ per cm and steradian.", "No strongest line or area counts as a value, since the structure is unstable as calculated.", "In the vibration at 385 cm⁻¹, with the largest move of an atom taken as 0.1 Å, the first-order changes of length include +0.03 to +0.12 Å for Ge–S (2.18 to 2.21 Å long, and changing most at 2.21), −0.01 to +0.02 Å for Ca–S (2.84 to 2.96 Å long, and changing most at 2.90) and −0.10 to +0.01 Å for Ba–S (3.06 to 3.49 Å long, and changing most at 3.15).", "For the three strongest lines above 50 cm⁻¹ by the unsettled areas, the sites with at least 15% of the kinetic energy are: S1 (64%) and S3 (18%) in the Ag line at 385 cm⁻¹; S3 (40%), S2 (24%) and Ge (24%) in the Ag line at 401 cm⁻¹; S3 (67%) in the Ag line at 246 cm⁻¹. An element's sites are numbered in the structure's order.", "With a least direct gap of only 3.00 eV in r²SCAN+rVV10, the Raman strengths are rough, and in our test a gap of 1.2 eV gave ZnO the wrong strongest line. They grow fast as a gap narrows, so any error in the gap shows in them, and a laser of 2.33 eV that is near the real gap, or above it, gives other strengths, by resonance.", "An imaginary frequency means that in r²SCAN+rVV10 the crystal would distort along that vibration. Moving the atoms along the vibration at 66i cm⁻¹ would lower the space group to P2_1.", "An imaginary mode, Au at 66i cm⁻¹, isn't Raman-active, and so isn't among the lines.", "Its harmonic spectrum, by frozen waves, has a mode of 66i cm⁻¹ at Γ, so the crystal may distort at 0 K, and all of this is for the undistorted structure."]}, "run_times": {"this_property": ["r²SCAN+rVV10 finite-difference Γ-point phonons with their ground state (14 atoms, 48 k-points): 97 s on 16 vCPUs (Intel Xeon).", "r²SCAN DFPT permittivity and Born charges with their ground state (14 atoms, 48 k-points, further k-points of its own for the field's response): 26 s on 16 vCPUs (AMD EPYC).", "r²SCAN DFPT Raman tensors and χ⁽²⁾ with their ground state (14 atoms, 48 k-points, further k-points of its own for the field's response): 6.8 min on 16 vCPUs (Intel Xeon).", "Together these used 2.4 vCPU-hours."]}}